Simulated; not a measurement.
{"material": "amorphous SiO₂/largely crystalline HfO₂ with an oxide layer of Ga, at 3.6×10¹⁴ cations/cm²", "family": "thinner and thicker dipole layers between amorphous silica and largely crystalline hafnia", "design": {"dopant": "Ga", "codopant": null, "share": 50, "cations": 4}, "added_cations_1e14_per_cm2": {"Ga": 3.63}, "method": "Learned potentials made this structure. NEP89 quenched the two films, and PET-MAD relaxed them, and then, with every mass set to 25 u, melted the middle of the stack at 5000 K, held it at 3200 K for 4.5 ps, cooled it to 1400 K in 9 ps and then to 100 K, and relaxed it. r²SCAN at 500 eV (PAW, Γ point, dipole correction) then relaxed it for up to 12 steps, towards 0.12 eV/Å. Atoms tagged 0 stayed where the potentials put them, and those tagged 2 moved as one body. The undoped stacks' and crystalline oxides' values were calculated beforehand in the DFT code, with the same PAW files. A threshold shift is the vacuum step of a blank, which is the same stack with a layer of HfO₂, less this stack's. The blank's layer has as many cations as this one. What HSE06 adds to the blank is taken from a blank with eight. No cell was tested for whether bonds still join the silica to the hafnia.", "check_against_measurements": "At this dose the method failed its check. With La, Al and Y, mean shifts from the blank were 0.165 V off, where predicting no shift gives 0.166, though the three came out in the measured order. From the stack with no layer, which wasn't the check's zero, they were 0.05 V off. The measured values were interpolated or scaled from other doses, and the other elements and quantities are unchecked at this one. No measured shift was compared for Ga.", "limits": "There is no silicon channel, gate metal or fixed charge, and the layer was put at the interface by hand. The potentials have no explicit long-range electrostatics. PET-MAD's energies favour large dipoles more than r²SCAN's do, so it probably exaggerates differences between layers. The slab's free faces can set its gap. The melt's height is fixed by an assumed volume for each oxide, which the added thickness mostly repeats.", "note": "This is one small glass. Its step scatters from glass to glass by 0.6 to 1.2 V, depending on the layer, so only the mean of many is a prediction. A state's shares are as the DFT code divides it among the atoms, and another division would give other shares.", "zero_of_the_shifts": "The blank only adds HfO₂ to HfO₂, which should shift nothing, yet its vacuum step lies 0.21 ± 0.05 V from that of the stack with no layer, for an unknown cause. So the zero of these shifts is unsure by about that much, and those from the blank were mostly more negative than the measured ones.", "threshold_shift_of_all_cells_V": {"mean": 0.1, "standard_error": 0.074, "cells": 126, "mean_from_the_stack_with_no_layer": 0.311}, "r2SCAN": {"vacuum_step_hafnia_less_silica_eV": -0.017, "slab_gap_eV": 3.665, "highest_filled_state_shares": {"O": 0.95, "Si": 0.0, "Hf": 0.04, "Ga": 0.01}, "lowest_empty_state_shares": {"O": 0.55, "Si": 0.07, "Hf": 0.07, "Ga": 0.32}, "threshold_shift_V": -1.354, "largest_force_left_eV_per_angstrom": 0.087, "dopants": {"Ga": {"effective_coordination_number": 3.93, "oxygen_bond_angstrom": 1.862, "share_of_its_oxygens_on_Si": 0.07, "share_of_its_oxygens_on_Hf": 0.93}}, "Si_O_Si_bridges": 47, "oxygens_on_one_Si": 2, "O_O_bonds": 0}, "structure_from_the_learned_potentials": {"cell_angstrom": [10.5, 10.5, 28.0], "elements": "O O O O O O O O O Si O O Si Si O Si Si Si O O O O O O O Si O O O O O Si O O O O O O O O O O Si Si Si O Si O O O Si O O O Si Si O O Si Si Si O Si O Si Si O O Si O Si Si O Hf O O O O O O O Hf Hf O O O Hf Hf O Hf O O O Hf Hf O Hf O O O Hf O O O O O O Hf O O O O Hf O O Hf O Hf Hf O O O O Hf O Hf O O O O O Hf O Hf Hf O Hf Hf O Hf O Hf O O O Ga O O O Ga Ga O Ga O", "tags": "1001000100101011101011011101100011011110001100100000001011101111101100002221211212211121211222111111121212112122211111221221121112222212212221221111111111", "positions_angstrom": [[2.429, 2.635, 10.341], [7.977, 2.748, 7.083], [0.426, 9.484, 7.665], [0.625, 8.933, 15.069], [2.584, 2.646, 5.956], [4.185, 0.449, 6.417], [9.515, 9.741, 5.479], [1.543, 5.858, 10.015], [2.039, 4.202, 7.982], [7.746, 1.691, 8.279], [0.094, 10.004, 12.564], [6.371, 1.012, 7.822], [2.618, 1.147, 9.7], [0.568, 9.525, 6.039], [5.787, 4.434, 12.978], [5.286, 5.02, 9.832], [1.526, 5.965, 11.606], [9.56, 9.828, 8.453], [6.438, 10.251, 10.492], [1.297, 8.131, 5.542], [8.557, 6.148, 10.362], [4.14, 0.628, 9.844], [8.597, 4.931, 5.842], [8.666, 8.308, 12.029], [7.519, 2.097, 9.844], [2.279, 2.996, 11.934], [0.085, 3.268, 6.454], [7.857, 6.051, 12.892], [5.41, 6.253, 10.861], [8.351, 9.051, 7.698], [9.152, 0.88, 8.283], [5.559, 10.349, 7.075], [3.726, 2.785, 12.686], [0.503, 5.914, 15.178], [2.138, 6.81, 7.717], [1.851, 0.134, 10.764], [9.732, 9.485, 10.014], [6.194, 1.927, 12.126], [1.765, 4.491, 12.208], [9.245, 4.48, 8.426], [2.243, 1.184, 8.108], [7.773, 6.522, 7.793], [8.908, 6.704, 11.856], [4.465, 7.257, 11.734], [9.147, 3.828, 6.917], [1.614, 5.299, 5.659], [5.204, 3.212, 12.137], [8.038, 7.598, 5.456], [1.598, 0.23, 5.706], [6.657, 4.666, 9.052], [1.607, 3.85, 6.464], [4.051, 5.562, 8.975], [10.165, 6.702, 6.822], [6.602, 9.758, 5.935], [7.106, 1.111, 11.07], [1.216, 6.734, 6.382], [1.203, 1.942, 12.495], [2.521, 10.441, 13.558], [5.025, 9.772, 9.869], [2.69, 1.112, 6.538], [6.341, 5.882, 13.54], [2.826, 6.914, 12.056], [9.324, 9.698, 11.559], [4.423, 8.643, 10.88], [1.495, 0.352, 12.361], [8.066, 5.465, 8.973], [4.925, 3.667, 10.612], [8.412, 0.507, 11.821], [8.619, 6.443, 6.42], [5.19, 9.317, 8.307], [2.451, 5.576, 8.73], [8.099, 9.102, 6.086], [5.59, 3.929, 20.727], [4.121, 7.43, 22.114], [2.825, 2.183, 22.489], [6.976, 5.68, 18.821], [5.267, 9.179, 22.54], [1.743, 5.725, 18.887], [4.1, 0.873, 16.433], [8.12, 3.931, 20.537], [4.417, 3.834, 16.647], [6.707, 5.679, 21.018], [1.456, 2.182, 21.014], [1.724, 2.227, 18.724], [1.815, 4.147, 16.913], [4.653, 7.558, 16.887], [1.458, 9.181, 21.012], [1.819, 7.149, 14.852], [0.018, 2.179, 22.541], [8.261, 0.293, 18.338], [0.062, 6.505, 12.107], [2.826, 9.184, 22.487], [2.824, 5.685, 22.488], [4.12, 0.429, 22.117], [8.37, 3.812, 18.368], [7.016, 2.1, 18.887], [3.14, 3.98, 18.468], [6.594, 0.282, 17.033], [6.354, 5.767, 15.104], [4.275, 5.671, 18.494], [8.386, 7.395, 18.495], [2.87, 7.431, 20.53], [4.262, 9.39, 18.48], [5.265, 5.679, 22.539], [1.92, 7.453, 16.849], [8.075, 5.682, 22.493], [10.213, 1.663, 15.034], [5.675, 2.148, 17.263], [0.34, 3.932, 20.728], [9.842, 7.389, 17.069], [0.341, 7.432, 20.726], [0.019, 9.181, 22.54], [9.371, 7.431, 22.12], [9.266, 10.15, 16.565], [9.482, 1.952, 18.137], [0.37, 5.666, 17.276], [1.778, 9.214, 18.837], [3.017, 0.513, 18.348], [4.119, 3.929, 22.118], [8.121, 0.431, 20.535], [9.539, 9.21, 18.824], [8.077, 2.183, 22.494], [8.122, 7.43, 20.535], [0.391, 9.073, 17.291], [3.203, 5.74, 14.7], [6.708, 2.181, 21.019], [6.998, 9.125, 18.954], [2.178, 2.555, 15.08], [7.083, 7.546, 16.999], [2.87, 0.431, 20.531], [5.592, 0.431, 20.727], [9.373, 0.43, 22.118], [0.342, 0.431, 20.723], [1.456, 5.683, 21.014], [5.868, 5.823, 17.033], [5.267, 2.18, 22.544], [6.708, 9.181, 21.017], [0.483, 2.408, 16.724], [5.594, 7.43, 20.726], [9.37, 3.93, 22.121], [8.076, 9.183, 22.492], [3.271, 7.498, 18.405], [2.868, 3.931, 20.533], [0.018, 5.681, 22.542], [6.906, 3.796, 17.002], [5.834, 9.015, 17.433], [5.315, 7.148, 13.112], [9.457, 5.568, 18.744], [9.761, 4.02, 16.804], [2.76, 0.841, 15.175], [3.056, 4.107, 15.395], [4.296, 2.188, 18.702], [10.078, 10.415, 14.923], [1.583, 0.382, 16.742]]}, "structure_after_r2SCAN": {"cell_angstrom": [10.5, 10.5, 28.0], "elements": "O O O O O O O O O Si O O Si Si O Si Si Si O O O O O O O Si O O O O O Si O O O O O O O O O O Si Si Si O Si O O O Si O O O Si Si O O Si Si Si O Si O Si Si O O Si O Si Si O Hf O O O O O O O Hf Hf O O O Hf Hf O Hf O O O Hf Hf O Hf O O O Hf O O O O O O Hf O O O O Hf O O Hf O Hf Hf O O O O Hf O Hf O O O O O Hf O Hf Hf O Hf Hf O Hf O Hf O O O Ga O O O Ga Ga O Ga O", "tags": "1001000100101011101011011101100011011110001100100000001011101111101100002221211212211121211222111111121212112122211111221221121112222212212221221111111111", "positions_angstrom": [[2.427, 2.588, 10.334], [7.977, 2.748, 7.083], [0.426, 9.484, 7.665], [0.89, 8.552, 14.947], [2.584, 2.646, 5.956], [4.185, 0.449, 6.417], [9.515, 9.741, 5.479], [1.561, 5.86, 10.018], [2.039, 4.202, 7.982], [7.746, 1.691, 8.279], [0.135, 9.918, 12.561], [6.371, 1.012, 7.822], [2.62, 1.106, 9.698], [0.568, 9.525, 6.039], [5.867, 4.37, 12.828], [5.277, 4.988, 9.824], [1.529, 5.91, 11.609], [9.56, 9.828, 8.453], [6.462, 10.198, 10.47], [1.297, 8.131, 5.542], [8.574, 6.153, 10.342], [4.141, 0.585, 9.858], [8.597, 4.931, 5.842], [8.686, 8.278, 12.014], [7.526, 2.072, 9.847], [2.281, 2.931, 11.93], [0.085, 3.268, 6.454], [7.893, 6.009, 12.865], [5.408, 6.205, 10.863], [8.351, 9.051, 7.698], [9.152, 0.88, 8.283], [5.559, 10.349, 7.075], [3.745, 2.765, 12.649], [0.737, 5.546, 15.088], [2.138, 6.81, 7.717], [1.831, 0.073, 10.713], [9.744, 9.467, 10.004], [6.173, 1.843, 12.091], [1.734, 4.42, 12.167], [9.245, 4.48, 8.426], [2.243, 1.184, 8.108], [7.773, 6.522, 7.793], [8.933, 6.677, 11.847], [4.491, 7.202, 11.765], [9.147, 3.828, 6.917], [1.614, 5.299, 5.659], [5.212, 3.15, 12.062], [8.038, 7.598, 5.456], [1.598, 0.23, 5.706], [6.657, 4.666, 9.052], [1.607, 3.85, 6.464], [4.051, 5.562, 8.975], [10.165, 6.702, 6.822], [6.602, 9.758, 5.935], [7.127, 1.057, 11.059], [1.216, 6.734, 6.382], [1.245, 1.843, 12.49], [2.636, 10.266, 13.42], [5.03, 9.731, 9.884], [2.69, 1.112, 6.538], [6.386, 5.77, 13.504], [2.853, 6.823, 12.112], [9.352, 9.665, 11.558], [4.442, 8.587, 10.893], [1.55, 0.258, 12.333], [8.066, 5.465, 8.973], [4.916, 3.599, 10.534], [8.441, 0.474, 11.806], [8.619, 6.443, 6.42], [5.19, 9.317, 8.307], [2.451, 5.576, 8.73], [8.099, 9.102, 6.086], [5.861, 3.535, 20.643], [4.392, 7.036, 22.031], [3.096, 1.788, 22.406], [7.232, 5.271, 18.741], [5.538, 8.785, 22.456], [1.996, 5.347, 18.804], [4.326, 0.496, 16.34], [8.391, 3.537, 20.453], [4.655, 3.453, 16.566], [6.978, 5.285, 20.934], [1.727, 1.788, 20.931], [1.983, 1.839, 18.614], [2.058, 3.783, 16.84], [4.879, 7.183, 16.826], [1.728, 8.787, 20.928], [2.061, 6.774, 14.79], [0.289, 1.785, 22.457], [8.506, -0.093, 18.248], [0.072, 6.461, 12.086], [3.097, 8.79, 22.403], [3.095, 5.291, 22.404], [4.391, 0.035, 22.033], [8.606, 3.431, 18.278], [7.269, 1.715, 18.785], [3.385, 3.581, 18.389], [6.821, -0.112, 16.949], [6.447, 5.496, 15.036], [4.516, 5.284, 18.418], [8.635, 7.004, 18.414], [3.141, 7.037, 20.446], [4.516, 9.016, 18.413], [5.536, 5.284, 22.456], [2.157, 7.069, 16.772], [8.346, 5.288, 22.41], [10.457, 1.265, 14.975], [5.916, 1.758, 17.169], [0.611, 3.538, 20.644], [10.086, 7.006, 16.995], [0.612, 7.038, 20.643], [0.29, 8.787, 22.456], [9.642, 7.037, 22.036], [9.482, 9.729, 16.457], [9.728, 1.555, 18.048], [0.609, 5.28, 17.197], [2.029, 8.812, 18.753], [3.271, 0.114, 18.27], [4.39, 3.534, 22.034], [8.392, 0.037, 20.452], [9.794, 8.839, 18.736], [8.348, 1.789, 22.411], [8.393, 7.036, 20.452], [0.629, 8.678, 17.215], [3.437, 5.356, 14.602], [6.979, 1.787, 20.936], [7.25, 8.734, 18.864], [2.392, 2.197, 15.027], [7.317, 7.133, 16.936], [3.141, 0.037, 20.447], [5.863, 0.037, 20.644], [9.644, 0.035, 22.035], [0.613, 0.037, 20.64], [1.726, 5.288, 20.93], [6.081, 5.42, 16.992], [5.538, 1.786, 22.461], [6.979, 8.786, 20.933], [0.72, 2.028, 16.653], [5.865, 7.036, 20.643], [9.641, 3.536, 22.038], [8.347, 8.789, 22.409], [3.503, 7.118, 18.333], [3.139, 3.537, 20.449], [0.288, 5.287, 22.458], [7.144, 3.418, 16.899], [6.078, 8.621, 17.353], [5.358, 7.066, 13.131], [9.707, 5.18, 18.664], [9.999, 3.633, 16.728], [2.957, 0.486, 15.119], [3.282, 3.743, 15.331], [4.552, 1.791, 18.613], [10.311, 10.019, 14.838], [1.816, -0.023, 16.663]]}, "run_times": ["melt and quench of 2 cells with the learned potential PET-MAD, 64 runs (154 atoms): 1,950 to 4,652 s each on 4 vCPUs (AMD EPYC, Intel Xeon).", "r²SCAN relaxation, 128 runs (154 atoms): 86 to 663 s each on 16 vCPUs (AMD EPYC, Intel Xeon).", "HSE06 single point, 4 runs (154 atoms): 330 to 685 s each on 16 vCPUs (AMD EPYC, Intel Xeon)."]}